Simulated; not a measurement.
{"formula": "SrMg2S3", "space_group": "P-3m1", "property": "point defect", "of": {"defect": "Sr vacancy"}, "method": {"name": "HSE06 supercell at one k-point, with the atoms held where r²SCAN left them after a search in PBEsol, and corrected for its size", "program": "VASP 6.6.1, with our DFT code for the band gap and the permittivities, and pydefect 0.10.1 for the correction"}, "notes": ["Charges from +4 to −2 were calculated, in a supercell of 54 atoms whose images lie 11.6 Å apart. There, at one mean-value k-point, away from Γ, VASP relaxed 30 defect structures with PBEsol, and then, with r²SCAN, the best at each charge that the defect held. A relaxation stops, often at its first step in the second functional, once it is predicted to gain under 4 meV more in the first or 8 meV in the second, and that gain is counted. One that runs out of steps may have up to 50 meV left. The size correction (after Kumagai and Oba) uses a static permittivity of 13.7 to 15.2 by axis.", "VASP then ran HSE06 on six of the defect's structures and on the perfect cell, with the atoms held. Those are the states that were stable in r²SCAN or might become so, and the hybrid hasn't tested any other charge. The valence-band top is the perfect cell's highest level, moved by r²SCAN's step from its k-point to the true top, and the gap of 3.5 eV is HSE06's by our DFT code.", "At a charge of 0 or above, the vacancy's holes can bond the anions around it in many ways. So further starting structures brought those anions together, or moved one towards the empty site. The most promising new structures, if any, were also relaxed in r²SCAN, and count where it finds them clearly lower. A still lower one isn't ruled out.", "Only the nearest neighbours are listed, so longer bonds may be left out.", "The remaining notes are on the crystal's structure and ground state.", "The gap in r²SCAN is typically 20 to 30% too narrow, by our tests."], "caution": "Some of these results are doubtful; see the notes after them.", "values": {"host_band_gap_eV": 3.54, "stable_charges": [2, 0, -2], "transition_levels": [{"charges": "+2/0", "above_valence_band_eV": 0.8, "below_conduction_band_eV": 2.73}, {"charges": "0/-2", "above_valence_band_eV": 0.82, "below_conduction_band_eV": 2.72}]}, "structure": {"cell": {"a": 3.875, "c": 9.542}, "sites": [["Sr", "1a", 0, 0, 0], ["Mg", "2d", "1/3", "2/3", 0.3461], ["S", "1b", 0, 0, 0.5], ["S", "2d", "1/3", "2/3", 0.8029]], "relaxed_in": "r²SCAN", "starting_structure": "a calculated one from the Open Quantum Materials Database"}, "ground_state": {"method": "r²SCAN", "program": "our DFT code", "energy_above_hull_meV_per_atom": 76, "magnetic_order": "none"}, "notes_on_the_results": {"notes": ["As the Fermi level rises through the gap, the defect's charge goes from +2 to 0, then −2. (+2/0) lies 0.80 eV above the valence-band top and 2.73 eV below the conduction-band bottom. It takes more than one electron at once (negative U), and there the charge +1 lies 0.54 eV higher. (0/−2) lies 0.82 eV above the valence-band top and 2.72 eV below the conduction-band bottom. It takes more than one electron at once (negative U), and there the charge −1 lies 0.46 eV higher.", "Counting from the valence-band top, the study from r²SCAN's energies, in the same gap, has (+2/−2) at 0.78 eV.", "At a charge of −2, its 6 nearest S (at first 2.92 Å away) move about 0.05 Å outwards. At a charge of 0, its 6 nearest S (at first 2.92 Å away) move by up to 0.2 Å outwards and 0.8 Å inwards, and two S have formed a bond of 2.12 Å. At a charge of +2, one S atom nearby moves 2.8 Å, into the empty site, and then has 2 S at 2.09 Å.", "HSE06 often makes so wide a gap too narrow, by a few tenths of an eV or, in the widest, by over 2 eV, so levels may lie further from one edge or both than is given, and one just inside the true gap may be missed."], "on_the_method": {"known_error": "This sort of defect wasn't checked systematically, but donors' levels deeper than 0.1 eV were 0.3 eV from measured ones on average, and anion vacancies' 0.5 eV."}}, "run_times": {"this_property": ["Our DFT code, r²SCAN single point (6 atoms, 72 k-points): 7 s on 4 vCPUs (Intel Xeon).", "Our DFT code, HSE06 single point with band energies (6 atoms, 50 k-points, bands at 2 k-points): 9 s on 16 vCPUs (AMD EPYC).", "Our DFT code, r²SCAN single point with band energies (6 atoms, 144 k-points, bands at 4 k-points): 8 s on 4 vCPUs (Intel Xeon).", "Our DFT code, r²SCAN DFPT Γ-point phonons, permittivity and Born charges with their ground state (6 atoms, 72 k-points, further k-points of its own for the field's response): 21 s on 4 vCPUs (Intel Xeon).", "pydefect, finite-size charge corrections, 41 runs: 2 to 5 s each on 4 vCPUs (AMD EPYC), summing to 1.9 min.", "Its runs, timed or not, include those on the perfect crystal, and the semilocal search for the defect's structures."]}}